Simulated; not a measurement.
{"formula": "C8H24MnN2Se10Sn4", "space_group": "I-4", "property": "magnetic ground state among collinear orders", "method": {"name": "r²SCAN+rVV10", "program": "dft", "known_error": "On insulators without a U in our tests, it told rightly whether a magnet has a net moment or is an antiferromagnet in 124 of 135, missed measured ordered moments by 0.4 μB on average, and gave an order to 9 of 22 that really have none. Its competing phases and elements may have used any of our builds. Put on one zero, their energies agreed within 0.13 meV per atom in nine of ten, but about one magnetic run in fifty ended in another state."}, "notes": ["The moments are spins alone, and a site's is that within a sphere whose radius is about 0.4 of its atom's shortest bond.", "The values with spin–orbit coupling rest on a further run, with no atom moved and the spins started along c. All the others leave it out.", "Without a U, the gap in r²SCAN+rVV10 of a compound with moments on an open d shell can be several times too narrow."], "caution": "Some of these results are doubtful; see the notes after them.", "structure": {"cell": {"a": 9.835, "c": 15.335}, "sites": [["N", "2a", 0, 0, 0], ["N", "2c", 0, 0.5, 0.25], ["H", "8g", 0.0284, 0.149, 0.0961], ["H", "8g", 0.0512, 0.3611, 0.1517], ["H", "8g", 0.0699, 0.1353, 0.9028], ["H", "8g", 0.0585, 0.7046, 0.2355], ["H", "8g", 0.0908, 0.3751, 0.3453], ["H", "8g", 0.095, 0.8087, 0.0143], ["Mn", "2b", 0, 0, 0.5], ["Sn", "8g", 0.0829, 0.3117, 0.6567], ["C", "8g", 0.0361, 0.6182, 0.1934], ["C", "8g", 0.0549, 0.8887, 0.0562], ["Se", "4f", 0, 0.5, 0.5548], ["Se", "8g", 0.1101, 0.7832, 0.7485], ["Se", "8g", 0.1293, 0.8069, 0.4292]], "relaxed_in": "r²SCAN+rVV10", "starting_structure": "a calculated one from the Materials Project"}, "values": {"magnetic_order": "antiferromagnetic", "kind_of_order_is_decided_in_this_method": true, "net_moment_μB_per_formula_unit": 0.0, "site_moments_μB": {"Mn": [4.27, -4.27]}, "with_spin_orbit": {"sizes_of_spin_moments_μB": {"Mn": 4.27}}, "without_it_on_the_same_k_points": {"sizes_of_spin_moments_μB": {"Mn": 4.27}}, "list_of_orders": [{"order": "the ground state's order (spins opposed in all of the Mn–Mn pairs at 9.84 Å and half at 10.35 Å)", "energy_meV_per_magnetic_atom": -1.1}, {"order": "spins opposed in none of the Mn–Mn pairs at 9.84 Å and all at 10.35 Å", "energy_meV_per_magnetic_atom": -1.1}, {"order": "spins opposed in half of the Mn–Mn pairs at 9.84 Å and half at 10.35 Å", "energy_meV_per_magnetic_atom": -0.8}, {"order": "parallel spins", "energy_meV_per_magnetic_atom": 0}]}, "ground_state": {"method": "r²SCAN+rVV10", "program": "dft", "energy_above_hull_meV_per_atom": 66}, "notes_on_the_results": {"notes": ["By their coarse meshes of k-points, the list's energies can be several meV off.", "Spins are opposed in all of the Mn–Mn pairs at 9.84 Å and in half at 10.35 Å. The spins form alternating (110) layers, 7.0 Å apart. With its spins parallel, the net moment is 5.00 μB per formula unit, which counts the spin outside the spheres too. The spins lie 9.8 Å or more apart and hardly couple, so they would be paramagnetic at all but the lowest temperatures.", "This is the lowest state found from four collinear starts. The list's distances and energies, per Mn, are from rougher runs with fewer k-points, on the structure relaxed from parallel spins. With the full k-points, and relaxed only where that promised a gain, this state lies 1.0 meV per Mn below parallel spins. Relaxing this order promised next to no gain, so its structure is the one to which the parallel start relaxed.", "Other spin states of Mn were relaxed from the one that is given, of a net 5 μB per Mn, with any net moment held. They kept its symmetry, so another distortion could lower them. The state of 3 μB lies 1143 meV per Mn higher. Holding a net 1 μB per Mn in place of 5 costs 2.1 eV with no atom moved, so that wasn't relaxed."]}}